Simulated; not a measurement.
{"formula": "K3Sr2MoO6", "space_group": "C2/m", "property": "relaxed structure and formation energy", "method": {"name": "r²SCAN+U (U = 2.7 eV on Mo)", "program": "dft", "known_error": "On oxides and halides with a U in our tests, it missed measured formation enthalpies by 0.03 eV per atom and volumes by 1% on average. Its competing phases and elements may have used any of our builds. Put on one zero, their energies agreed within 0.13 meV per atom in nine of ten, but about one magnetic run in fifty ended in another state."}, "notes": ["A learned potential took the relaxation's first steps, and DFT finished it. No distortion of lower symmetry was looked for, except any that an order of spins or orbitals brings, so the crystal may be unstable against one.", "The hull is built from a list of measured and predicted phases of these elements, in the same method. Most of those were relaxed by a learned potential and then loosely by DFT, which in a few left the potential's cell as it was.", "The energies of the metals with a U, and of O₂, F₂ and Cl₂, each have a shift that is fitted to measured formation enthalpies.", "A label such as K1 counts that element's sites, in the structure's order.", "The formation energy is relative to bcc K, fcc Sr (ferromagnetic in r²SCAN, unlike the real metal; the moments lower that metal by about 8 meV per Sr atom), Mo's fitted energy and O₂'s fitted energy.", "Our list of phases has no other structure of this formula, so none was compared.", "Its gap is called direct or indirect in the zone of the magnetic cell, which is twice as large as the crystal's primitive cell and folds its bands.", "The gap in r²SCAN+U may be too narrow, but a U on Mo or W can also open a gap in a crystal that is really a metal.", "r²SCAN+U can choose the wrong magnetic order, or give one to a crystal that really has none.", "A U can give moments to a compound with one d electron that really has none, as it does the metal SrVO₃, and VO₂, whose ions really pair."], "caution": "Some of these results are doubtful; see the notes after them.", "values": {"formation_energy_eV_per_atom": -2.3, "energy_above_hull_meV_per_atom": 37, "band_gap_eV": 1.53, "gap_is_direct": false, "least_direct_gap_eV": 1.54, "density_g_per_cm3": 4.14, "volume_Å3_per_atom": 16.2, "magnetic_order": "antiferromagnetic", "kind_of_order_is_decided_in_this_method": true, "net_moment_μB_per_formula_unit": 0.0, "dimensions_of_bonding": 3, "is_polar": false, "nearest_neighbours_Å": {"Mo–O": 1.94, "Sr–O": 2.47, "K–O": 2.66}, "neighbours": {"K1": "6 O (4 at 2.66 and 2 at 3.12 Å)", "K2": "6 O (2 at 2.66, 2 at 2.68 and 2 at 3.01 Å)", "Sr": "6 O (2 at 2.47, 2 at 2.49 and 2 at 2.54 Å)", "Mo": "6 O (2 at 1.94 and 4 at 2.07 Å) [MoO₆ octahedron]", "O1": "1 Mo at 1.94 Å, 2 Sr at 2.54 Å and 3 K (2 at 2.68 and 1 at 3.12 Å)", "O2": "1 Mo at 2.07 Å, 2 Sr at 2.47 and 2.49 Å and 3 K (2 at 2.66 and 1 at 3.01 Å)"}, "shortest_distances_of_other_pairs_Å": {"Sr–Sr": 3.48, "Sr–Mo": 3.49, "K–K": 3.49, "K–Sr": 3.65, "K–Mo": 3.65}, "lowest_mixture_of_other_formulas": [{"formula": "K4MoO5", "space_group": "P-1", "share_of_atoms": 0.556, "formation_energy_eV_per_atom": -1.992, "structure_is_from": "the Materials Project"}, {"formula": "SrO", "space_group": "Fm-3m", "share_of_atoms": 0.333, "formation_energy_eV_per_atom": -3.05, "structure_is_from": "the Materials Project"}, {"formula": "K2MoO4", "space_group": "C2/m", "share_of_atoms": 0.097, "formation_energy_eV_per_atom": -2.199, "structure_is_from": "the Materials Project"}, {"formula": "Mo", "share_of_atoms": 0.014}], "energy_above_that_mixture_meV_per_atom": 37}, "structure": {"cell": {"a": 6.065, "b": 10.539, "c": 6.411, "beta": 108.44}, "sites": [["K", "2a", 0, 0, 0], ["K", "4g", 0, 0.3347, 0], ["Sr", "4h", 0, 0.1693, 0.5], ["Mo", "2d", 0, 0.5, 0.5], ["O", "4i", 0.2966, 0, 0.6804], ["O", "8j", 0.2054, 0.3594, 0.692]], "relaxed_in": "r²SCAN+U (U = 2.7 eV on Mo)", "before_relaxation": {"source": "a calculated one from the Alexandria database", "space_group": "C2/m", "cell": {"a": 6.139, "b": 10.679, "c": 6.5, "beta": 108.36}, "sites": [["K", "2a", 0, 0, 0], ["K", "4g", 0, 0.3358, 0], ["Sr", "4h", 0, 0.1694, 0.5], ["Mo", "2d", 0, 0.5, 0.5], ["O", "4i", 0.294, 0, 0.681], ["O", "8j", 0.2057, 0.3589, 0.6917]]}}, "notes_on_the_results": {"notes": ["Through its 6 O, Sr shares edges with 3 Sr and 3 Mo. Through its 6 O, Mo shares edges with 6 Sr. That count leaves out K.", "The lowest calculated mixture of competing phases rests on the fitted energy of Mo, with which that metal's compounds are usually off by 0.1 eV for each of its atoms, and seldom by over 0.3. Alloys and other metal-rich compounds of Mo are left out in r²SCAN+U, and one of them might lower the mixture.", "Occupations of the d shells' natural orbitals, out of 1 for each spin, with U = 2.7 eV on Mo: Mo, majority 0.98, 0.41, 0.37, 0.34 × 2 and minority 0.38, 0.37, 0.30, 0.29, 0.23.", "The electrons with a U may settle in several states, and this is the lowest that a search found in this cell."]}, "run_times": {"relaxation_and_ground_state": ["The learned potential PET-MAD, first guess at the structure, which DFT may not use (12 atoms): 10 s on 4 vCPUs (Intel Xeon).", "r²SCAN+U single point, 7 runs (12 atoms): from 8 s (48 k-points, light settings) to 50 s (60 k-points, spin-polarised) on 4 vCPUs (Intel Xeon), summing to 2.6 min.", "r²SCAN+U single point, 7 runs (24 atoms, spin-polarised, light settings): from 6 s (18 k-points) to 18 s (32 k-points) on 16 vCPUs, summing to 78 s.", "r²SCAN+U search for the lowest filling of the orbitals, 2 runs (spin-polarised, light settings): 49 s (24 atoms, 12 k-points) and 4.7 min (12 atoms, 18 k-points) on 4 vCPUs (Intel Xeon).", "r²SCAN+U relaxation, 5 runs (spin-polarised): from 17 s (12 atoms, 216 k-points, 2 steps) to 69 s (24 atoms, 108 k-points, 2 steps) on 16 vCPUs, summing to 2.8 min.", "r²SCAN+U single point with band energies, 3 runs (24 atoms, 108 k-points, spin-polarised): from 59 s (bands at 30 k-points) to 1.8 min (bands at 135 k-points) on 16 vCPUs (Intel Xeon), summing to 3.9 min.", "Together these used 2.7 vCPU-hours."]}}